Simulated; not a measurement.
{"formula": "SbBO3", "space_group": "Cc", "property": "dielectric response", "method": {"name": "r²SCAN perturbation theory for the field, and r²SCAN+rVV10 finite displacements for the vibrations, at 0 K", "program": "dft", "known_error": "In our tests against measurements, in r²SCAN, electronic permittivities of main-group and closed-shell compounds were typically 4% too high (65 crystals), and static ones under 20 were 4% off (85, mostly measured at room temperature)."}, "notes": ["The indices and the reflectance, at normal incidence, hold well below the gap and above the vibrations, and the polarisability is by Clausius and Mossotti's relation. A single permittivity is a mean over directions, and the single index and the reflectance follow from the mean electronic permittivity. The principal indices are listed lowest first, and the birefringence is their spread.", "Tensors have x along a and y in the plane of a and b, and a Born tensor is that of the atom at its site's listed position, with a row for each direction of the field. An element's sites are numbered in the structure's order.", "The listed frequencies are harmonic, at Γ and transverse, with each degenerate set given once. Stability away from Γ wasn't calculated.", "The static permittivity is for a cell that keeps its shape, so it leaves out any part from a piezoelectric strain.", "The values leave out spin–orbit coupling.", "The remaining notes are on the crystal's structure and ground state.", "The gap in r²SCAN+rVV10 is typically 20 to 30% too narrow, by our tests."], "structure": {"cell": {"a": 4.904, "b": 8.783, "c": 6.389, "beta": 96.12}, "sites": [["Sb", "4a", 0, 0.1587, 0], ["B", "4a", 0.0065, 0.473, 0.8324], ["O", "4a", 0.0665, 0.3219, 0.7949], ["O", "4a", 0.1972, 0.4188, 0.2935], ["O", "4a", 0.2555, 0.0073, 0.894]], "relaxed_in": "r²SCAN+rVV10", "starting_structure": "a calculated one from the Alexandria database"}, "values": {"static_permittivity": 7.7, "electronic_permittivity": 3.58, "ionic_permittivity": 4.12, "refractive_index": 1.89, "principal_refractive_indices": [1.799, 1.93, 1.947], "birefringence": 0.148, "reflectance_below_the_gap": 0.095, "electronic_polarisability_Å3_per_formula_unit": 7.56, "static_permittivity_tensor": [[8.86, 0, 0.93], [0, 7.99, 0], [0.93, 0, 6.25]], "electronic_permittivity_tensor": [[3.72, 0, 0], [0, 3.79, 0], [0, 0, 3.23]], "born_charges_e": [{"site": "Sb", "mean": 3.57, "tensor": [[3.56, -0.2, 0.17], [0.01, 3.65, -0.08], [0.11, -0.02, 3.49]]}, {"site": "B", "mean": 2.54, "tensor": [[3.41, 0.65, -0.72], [-0.27, 3.31, 0.32], [-0.35, 0.06, 0.91]]}, {"site": "O1", "mean": -2.03, "tensor": [[-1.41, -0.07, 0.38], [0.11, -3.16, 0.79], [0.26, 0.46, -1.52]]}, {"site": "O2", "mean": -2.04, "tensor": [[-2.55, 1.13, -0.62], [0.82, -2.04, 0.31], [-0.4, 0.14, -1.52]]}, {"site": "O3", "mean": -2.04, "tensor": [[-3.01, 0.98, 0.8], [1.15, -1.76, -0.75], [0.37, -0.45, -1.35]]}], "infrared_active_frequencies_cm-1": [71, 82, 103, 122, 133, 155, 156, 167, 202, 315, 316, 354, 414, 425, 429, 570, 583, 625, 638, 678, 738, 991, 993, 1183, 1195, 1244, 1250], "permittivity_that_each_adds": [0.17, 0.02, 0.03, 0.26, 0.03, 0.08, 0.15, 0.52, 0.02, 0.62, 0.51, 0.36, 0.17, 0.2, 0.04, 0.04, 0.0, 0.06, 0.0, 0.15, 0.01, 0.0, 0.01, 0.01, 0.31, 0.0, 0.32], "other_optical_frequencies_cm-1": [], "highest_polar_longitudinal_frequency_cm-1": 1414}, "ground_state": {"method": "r²SCAN+rVV10", "program": "dft", "energy_above_hull_meV_per_atom": 93, "magnetic_order": "none"}, "notes_on_the_results": {"notes": ["Light that passes straight through the layers has indices of 1.930 and 1.947, which differ by 0.017.", "For a field straight across the layers the static permittivity is 6.25. Of the 4.12 that the ions add to the mean permittivity, 0.62 comes from the vibration at 315 cm⁻¹ (kinetic energy 74% O and 22% Sb), 0.52 from that at 167 cm⁻¹ (86% O and 13% Sb) and 0.51 from that at 316 cm⁻¹ (72% O and 22% Sb). The lowest vibration that adds 0.1 or more is at 71 cm⁻¹ (61% Sb and 32% O), and adds 0.17. The polar vibrations' mean frequency, weighted by what each adds and taken over inverse squares, is 198 cm⁻¹.", "The lowest optical vibration's kinetic energy is 61% Sb and 32% O, and the highest one's 74% B and 26% O.", "The remaining notes are on the crystal's structure and ground state.", "Another structure of this formula, one built by analogy with a form of BiBO₃, in space group P2_1/c, lies 59 meV per atom below the crystal."]}, "run_times": {"this_property": ["r²SCAN+rVV10 finite-difference Γ-point phonons with their ground state (10 atoms, 75 k-points): 33 s on 16 vCPUs (AMD EPYC).", "r²SCAN DFPT permittivity and Born charges with their ground state (10 atoms, 75 k-points, further k-points of its own for the field's response): 9 s on 16 vCPUs (AMD EPYC).", "Together these used 11 vCPU-minutes."]}}